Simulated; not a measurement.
{"formula": "Rh2Pd4Pt5", "space_group": "C2/m", "property": "magnetic moments under pressure", "method": {"name": "r²SCAN, from cells of slightly less and more volume with the shape and atoms relaxed, at 0 K", "program": "dft", "known_error": "In our tests of r²SCAN on three strongly magnetic metals, the net moment's fall with pressure was within 12% of the measured one in two of them, but three times too small in YFe₂, and in 29 crystals whose d ln m/d ln V was 1 or more, another meta-GGA found no magnetic order in half, and typically differed by a factor of two in the rest."}, "notes": ["The values leave out spin–orbit coupling.", "The remaining notes are on the crystal's structure and ground state.", "The magnetic orders were compared without spin–orbit coupling, which is strong on Rh, and can change which is lowest.", "r²SCAN can give a metal moments that are too large, or that the real one lacks, and can choose the wrong order."], "values": {"log_moment_slope_with_log_volume": 2.95, "hydrostatic_bulk_modulus_GPa": 224}, "structure": {"cell": {"a": 8.708, "b": 3.91, "c": 10.025, "beta": 105.42}, "sites": [["Rh", "4i", 0.0915, 0, 0.6328], ["Pd", "4i", 0.1819, 0, 0.2742], ["Pd", "4i", 0.4537, 0, 0.1856], ["Pt", "2a", 0, 0, 0], ["Pt", "4i", 0.2733, 0, 0.9094], ["Pt", "4i", 0.3651, 0, 0.5446]], "relaxed_in": "r²SCAN", "starting_structure": "a calculated one from the Alexandria database"}, "ground_state": {"method": "r²SCAN", "program": "dft", "energy_above_hull_meV_per_atom": 20, "magnetic_order": "ferromagnetic"}, "notes_on_the_results": {"notes": ["With 2% less and more volume (steps of 0.02 in ln V), and the shape and atoms relaxed, in the same magnetic order, the pressure changes by +4.72 and −4.25 GPa, which is a bulk modulus of 224 GPa. Each 1% of volume changes a by 0.33%, b by 0.34% and c by 0.34%, and the angles too.", "The integral of the spin density's size, which is 0.60 μB per atom, changes by −6.33% when squeezed and by +5.48% when stretched, so d ln m/d ln V is 2.95. The net moment changes by −0.374 and +0.321 μB per formula unit."]}, "run_times": {"this_property": ["r²SCAN relaxation in a fixed cell, 9 runs (11 atoms, 540 k-points, spin-polarised): from 42 s (1 step) to 1.9 min (3 steps) on 16 vCPUs (Intel Xeon), summing to 12 min."]}}